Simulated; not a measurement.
{"formula": "Ba3AgTa2O9", "space_group": "C2/m", "property": "magnetic ordering temperature, exchange couplings and magnons", "method": {"name": "r²SCAN fit to collinear orders' energies, with a classical Monte Carlo", "program": "The DFT code and UppASD 6.0.2", "known_error": "Our tests had too few crystals with such spins to give its error."}, "notes": ["The couplings are from the energies of collinear orders, with the relaxed crystal held. 14 runs were made, in cells of up to 60 atoms. The k-meshes have 24 to 45 points.", "The Curie–Weiss temperature is much rougher than an ordering temperature, and can have the wrong sign where couplings compete.", "A coupling's neighbours are the number of such pairs that an atom of its first site has, on average.", "With the same couplings, quantum spins S would have mean-field and Curie–Weiss temperatures (S + 1)/S times as large as these classical ones.", "The values leave out spin–orbit coupling.", "The remaining notes are on the crystal's structure and ground state.", "r²SCAN can choose the wrong magnetic order, or give one to a crystal that really has none."], "caution": "Some of these results are doubtful; see the notes after them.", "values": {"neel_temperature_K": 18, "mean_field_temperature_K": 26, "curie_weiss_temperature_K": -35, "model_keeps_the_order": true, "magnon_bandwidth_meV": 16, "mean_spins_with_what_they_induce_μB": {"Ag": 1.0}, "chief_couplings": [{"pair": "Ag–Ag", "distance_Å": 5.85, "neighbours": 4, "spins": "opposed", "J_meV": -0.64}, {"pair": "Ag–Ag", "distance_Å": 5.92, "neighbours": 2, "spins": "parallel", "J_meV": -0.54}, {"pair": "Ag–Ag", "distance_Å": 9.39, "neighbours": 4, "spins": "opposed", "J_meV": -1.32}]}, "structure": {"cell": {"a": 10.081, "b": 5.922, "c": 7.281, "beta": 92.61}, "sites": [["Ag", "2a", 0, 0, 0], ["Ba", "2c", 0, 0, 0.5], ["Ba", "4i", 0.3351, 0, 0.8398], ["Ta", "4i", 0.3296, 0, 0.3326], ["O", "2d", 0, 0.5, 0.5], ["O", "4f", 0.25, 0.25, 0.5], ["O", "4i", 0.1622, 0, 0.1908], ["O", "8j", 0.0992, 0.2676, 0.8145]], "relaxed_in": "r²SCAN", "starting_structure": "a calculated one from the Alexandria database"}, "ground_state": {"method": "r²SCAN", "program": "dft", "energy_above_hull_meV_per_atom": 22, "magnetic_order": "antiferromagnetic"}, "notes_on_the_results": {"notes": ["They are fitted to E = −Σ J e·e over pairs of unit vectors, so a positive J favours parallel spins. There are 5 couplings, out to 9.4 Å, which take in those of longer bonds. Of the couplings, 2 are too small to tell from none, and taken as none. The fit misses the energies by 0.29 meV per spin, where those energies span 8.0 meV per spin. So large a misfit could hide weak couplings that matter, so the results are rough. Divalent silver is like divalent copper, for which KCuF₃ came out over four times too warm, and it has hardly been tested here.", "All of one atom's couplings add up to: Ag +6.75 meV. In such a sum each counts as positive where it favours this order. In the model, parallel spins lie 7.8 meV per spin above this order, with the structure held.", "In the model this order is stable against every small turn, so no spiral, canting or other order lies lower.", "The order's stiffness depends on distant couplings, which stand in for all longer ones, so the Monte Carlo's figure is rough.", "The magnons are from linear spin-wave theory without anisotropy, and long waves travel at 14 km/s in the fastest direction and 6.9 in the slowest. But the long waves depend too much on distant couplings for that to be given as a value.", "The remaining notes are on the crystal's structure and ground state.", "The crystal's relaxation began in space group P-3m1 with 15 atoms in the primitive cell, and didn't keep that symmetry.", "Without a U, the gap in r²SCAN of a compound with moments on an open d shell can be several times too narrow."]}, "run_times": {"this_property": ["r²SCAN single point, 14 runs (spin-polarised): from 16 s (30 atoms, 45 k-points) to 68 s (60 atoms, 36 k-points) on 16 vCPUs (AMD EPYC), summing to 9.3 min.", "UppASD, classical Heisenberg Monte Carlo temperature scan with the model's ground state and spin waves (2 spins and 10 couplings per cell, supercells of some thousands of spins): 15 s on 16 vCPUs (Intel Xeon).", "Together these used 2.5 vCPU-hours."]}}